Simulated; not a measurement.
{"formula": "AgCu3O2", "space_group": "R-3m", "property": "point defect", "of": {"defect": "Sr on Ag's site"}, "method": {"name": "HSE06 supercell at one k-point, with the atoms held where r²SCAN left them after a search in PBEsol, and corrected for its size", "program": "VASP 6.6.1, with our DFT code for the band gap and the permittivities, and pydefect 0.10.1 for the correction"}, "notes": ["Charges from +1 to −1 were calculated, in a supercell of 54 atoms whose images lie 9.8 Å apart. There, at one mean-value k-point, away from Γ, VASP relaxed seven defect structures with PBEsol, and then, with r²SCAN, the best at each charge that the defect held. A relaxation stops, often at its first step in the second functional, once it is predicted to gain under 4 meV more in the first or 8 meV in the second, and that gain is counted. One that runs out of steps may have up to 50 meV left. The size correction (after Kumagai and Oba) uses a static permittivity of 7.6 to 10.5 by axis.", "Only the nearest neighbours are listed, so longer bonds may be left out.", "A shallow level's depth isn't the hybrid's own, since the model takes its mass and permittivity from the study in r²SCAN.", "The remaining notes are on the crystal's structure and ground state.", "r²SCAN binds monovalent Cu in oxides too weakly against divalent Cu and the metal, by about 0.1 eV for each Cu atom in our test against measurement. So it makes Cu₂O unstable against CuO and Cu, though the real one is stable.", "r²SCAN puts Cu's and Ag's filled d levels too high, so such a compound's gap is typically 0.8 to 1.5 eV too narrow, and can close."], "caution": "Some of these results are doubtful; see the notes after them.", "values": {"host_band_gap_eV": 1.95, "stable_charges": [1, 0], "further_charges_may_be_stable": true, "transition_levels": [{"charges": "+1/0", "above_valence_band_eV": 1.78, "below_conduction_band_eV": 0.17, "kind": "shallow donor"}]}, "structure": {"cell": {"a": 5.671, "c": 9.123}, "sites": [["Ag", "3a", 0, 0, 0], ["Cu", "9e", 0.5, 0, 0], ["O", "6c", 0, 0, 0.2457]], "relaxed_in": "r²SCAN", "starting_structure": "a calculated one from the Open Quantum Materials Database"}, "ground_state": {"method": "r²SCAN", "program": "our DFT code", "energy_above_hull_meV_per_atom": 77, "magnetic_order": "none"}, "notes_on_the_results": {"notes": ["VASP then ran HSE06 on two of the defect's structures and on the perfect cell, with the atoms held. Those are the states that were stable in r²SCAN or might become so, and the hybrid hasn't tested any other charge. The valence-band top is the perfect cell's highest level, moved by r²SCAN's step from its k-point to the true top, and the gap of 1.9 eV is HSE06's by our DFT code.", "As the Fermi level rises through the gap, the defect's charge goes from +1 to 0. (+1/0) is shallow: no deeper state of its electron was found, and a hydrogen-like model with a calculated band mass of 1.1 free-electron masses binds it by roughly 0.17 eV. No negative state was found to be stable in the gap.", "Counting from the valence-band top, the study from r²SCAN's energies, in the same gap, has (+1/0) shallow, about 0.17 eV from the conduction-band bottom by a hydrogen-like model.", "At a charge of +1, it has 2 O at 2.38 Å, where Ag had 2 O at 2.24 Å.", "In HSE06 some of the charge is in a band at a charge of 0, so that state is left out.", "At a charge of −1 the extra electrons spread widely from each of the search's usual starting structures that settled in PBEsol, whose conduction band lies too low. So two distorted starting structures were relaxed again at a k-point where that band lies 0.26 eV higher. None gave a settled structure with those electrons localised in the gap. A DX centre isn't ruled out.", "These further numbers aren't settled. A state at a charge of 0 isn't counted, since some of the charge is in a band. If it is counted, then by HSE06's own states, at +1 and 0, (+1/0) lies 0.03 eV below the conduction-band bottom. The energy of so spread an electron depends on the cell. At its one k-point, the perfect crystal's lowest empty level lies 0.32 eV above the conduction-band bottom, and the electron gains up to 0.17 eV by exchange with itself.", "The remaining notes are on the crystal's structure and ground state.", "The crystal's relaxation moved far from the starting structure."], "on_the_method": {"known_error": "Twenty donors' levels were 0.13 eV from measured ones on average, but the eight deeper than 0.1 eV were 0.3 off and the worst 1.2."}}, "run_times": {"this_property": ["Our DFT code, r²SCAN single point (6 atoms, 5×5×5 k-mesh): 5 s on 4 vCPUs (Intel Xeon).", "Our DFT code, HSE06 single point with band energies (6 atoms, 175 k-points, bands at 4 k-points): 43 s on 16 vCPUs (AMD EPYC).", "Our DFT code, r²SCAN single point with band energies (6 atoms, 200 k-points, bands at 4 k-points): 5 s on 4 vCPUs (Intel Xeon).", "Our DFT code, r²SCAN DFPT Γ-point phonons, permittivity and Born charges with their ground state (6 atoms, 7×7×7 k-mesh, further k-points of its own for the field's response): 22 s on 16 vCPUs (AMD EPYC).", "pydefect, finite-size charge corrections, 7 runs: 2 to 3 s each on 4 vCPUs, summing to 16 s.", "Its runs, timed or not, include those on the perfect crystal, and the semilocal search for the defect's structures."]}}